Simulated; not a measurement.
{"formula": "Ta2Pd3Se8", "space_group": "Pbam", "property": "elastic stiffness", "method": {"name": "r²SCAN, from the stresses under strains of about 1% with the atoms relaxed, at 0 K", "program": "dft", "known_error": "In our tests of r²SCAN on semiconductors and insulators without moments, the bulk modulus was typically 6% from the measured one (167 crystals), and the shear modulus 4%, mostly too high (57)."}, "notes": ["The constants are the independent ones, in Voigt's notation, with x along a and y in the plane of a and b.", "The first three moduli are a polycrystal's, as Hill's means of Reuss's and Voigt's bounds, and they give the sound speeds and the Debye temperature. The hydrostatic bulk modulus is a single crystal's, in the limit of zero pressure. The minimum conductivity is Cahill's estimate of what vibrations alone would carry in the same solid fully disordered, at high temperature, and isn't the crystal's.", "An elastically stable crystal can still have unstable vibrations.", "The values leave out spin–orbit coupling."], "caution": "Some of these results are doubtful; see the notes after them.", "structure": {"cell": {"a": 11.053, "b": 15.456, "c": 3.583}, "sites": [["Pd", "2a", 0, 0, 0], ["Pd", "4g", 0.1406, 0.2782, 0], ["Ta", "4h", 0.2007, 0.8769, 0.5], ["Se", "4g", 0.0322, 0.8434, 0], ["Se", "4g", 0.2223, 0.9996, 0], ["Se", "4h", 0.0679, 0.3759, 0.5], ["Se", "4h", 0.2334, 0.7134, 0.5]], "relaxed_in": "r²SCAN", "starting_structure": "a calculated one from the Materials Project"}, "values": {"bulk_modulus_GPa": 24.9, "shear_modulus_GPa": 17.0, "young_modulus_GPa": 41.6, "poisson_ratio": 0.22, "elastically_stable": true, "elastic_constants_GPa": {"C11": 28.4, "C12": 12.6, "C13": 8.4, "C22": 43.1, "C23": 10.8, "C33": 120, "C44": 8.4, "C55": 12.4, "C66": 26.4}, "density_g_per_cm3": 7.12, "hydrostatic_bulk_modulus_GPa": 21.5, "bulk_modulus_bounds_GPa": [21.5, 28.4], "shear_modulus_bounds_GPa": [13.9, 20.1], "universal_anisotropy_index": 2.6, "bulk_over_shear_modulus": 1.47, "young_moduli_along_x_y_z_GPa": [24.5, 37.1, 117], "linear_compressibilities_along_x_y_z_per_TPa": [27.5, 13.9, 5.14], "longitudinal_sound_speed_km_per_s": 2.59, "transverse_sound_speed_km_per_s": 1.55, "mean_sound_speed_km_per_s": 1.71, "debye_temperature_K": 178, "minimum_lattice_thermal_conductivity_W_per_m_K": 0.38}, "ground_state": {"method": "r²SCAN", "program": "dft", "energy_above_hull_meV_per_atom": 0, "magnetic_order": "none"}, "notes_on_the_results": {"notes": ["The crystal is so anisotropic that its polycrystal's shear modulus, and what follows from that, is only a rough guide.", "The remaining notes are on the crystal's structure and ground state.", "At its size, the gap in r²SCAN is typically 20 to 40% too narrow, by our tests, and can be under half the real one."]}, "run_times": {"this_property": ["r²SCAN relaxation in a fixed cell for the elastic constants (26 atoms, 96 k-points, 5 steps): 6 s on one H100 GPU.", "r²SCAN relaxation in a fixed cell for the elastic constants, 6 runs (26 atoms, 96 k-points): from 57 s (4 steps) to 3.9 min (5 steps) on 16 vCPUs, summing to 12 min.", "r²SCAN single point for the elastic constants (26 atoms, 96 k-points): 96 s on 4 vCPUs (Intel Xeon Platinum 8488C).", "Together these used 3.4 vCPU-hours and 6 s of an H100."]}}